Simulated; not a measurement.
{"formula": "Ba2CaAl2P4", "space_group": "C2/m", "property": "point defect", "of": {"defect": "La on Ba's site"}, "method": {"name": "r²SCAN+rVV10 supercell at one k-point, searched from several starting structures in PBEsol, corrected for its size, and set against HSE06's band edges", "program": "VASP 6.6.1, with our DFT code for the band edges and the permittivity, and pydefect 0.10.1 for the correction"}, "notes": ["Charges from +1 to −1 were calculated, in a supercell of 54 atoms whose images lie 10.7 Å apart. There, at one mean-value k-point, away from Γ, VASP relaxed eleven defect structures with PBEsol, and then, with r²SCAN+rVV10, the best at each charge that the defect held. A relaxation stops, often at its first step in the second functional, once it is predicted to gain under 4 meV more in the first or 8 meV in the second, and that gain is counted. One that runs out of steps may have up to 50 meV left. The size correction (after Kumagai and Oba) uses a static permittivity of 14.5 to 17.1 by axis.", "Only the nearest neighbours are listed, so longer bonds may be left out."], "caution": "Some of these results are doubtful; see the notes after them.", "values": {"host_band_gap_eV": 1.01, "stable_charges": [1, 0], "transition_levels": [{"charges": "+1/0", "above_valence_band_eV": 1.0, "below_conduction_band_eV": 0.02, "kind": "shallow donor"}], "formation_energy_with_fermi_level_at_valence_band_top_eV": {"+1": -0.23, "0": 0.76}, "formation_energy_with_fermi_level_in_mid_gap_eV": 0.27, "growth_for_these_energies": {"favours_the_defect": "most", "chemical_potentials_from_elements_at_0_K_eV": {"La": -2.04, "Ba": -1.44}, "in_equilibrium_with": ["the phases into which the crystal would decompose, in its place", "elemental Al", "solid Ba₃Al₂P₄ from the Materials Project", "solid LaP from the Materials Project", "solid Ba₃Al₃P₅ from the Materials Project"]}}, "structure": {"cell": {"a": 15.568, "b": 4.015, "c": 7.581, "beta": 109.69}, "sites": [["Ba", "4i", 0.1233, 0, 0.5421], ["Ca", "2a", 0, 0, 0], ["Al", "4i", 0.329, 0, 0.0229], ["P", "4i", 0.2109, 0, 0.1747], ["P", "4i", 0.4723, 0, 0.2469]], "relaxed_in": "r²SCAN+rVV10", "starting_structure": "a calculated one from the Alexandria database"}, "ground_state": {"method": "r²SCAN+rVV10", "program": "our DFT code", "energy_above_hull_meV_per_atom": 6, "magnetic_order": "none"}, "notes_on_the_results": {"notes": ["Aligned by the mean electrostatic potential, HSE06's valence-band top lies 0.27 eV below r²SCAN+rVV10's, and its conduction-band bottom 0.11 eV above r²SCAN+rVV10's, whose gap is 0.64 eV with the supercell's settings. Unless it is said below, a deep level stays put while those edges move, so its depth changes by that edge's shift.", "The level (+1/0) is shallow: no deeper state of its electron was found by a search that began in PBEsol, and a hydrogen-like model with a calculated band mass of 0.34 free-electron masses binds it by roughly 0.018 eV.", "At a charge of +1, it has 7 P at 2.92 to 3.61 Å, 1 Ba at 3.64 Å, 2 Al at 3.70 Å and 1 Ca at 3.85 Å, where Ba had 7 P at 3.23 to 3.49 Å, 1 Ba at 3.67 Å, 2 Al at 3.72 Å and 1 Ca at 3.91 Å, and lies 0.3 Å off the site.", "These energies put the crystal 6 meV per atom above its competing phases of other formulas, which is within the functional's error, so it is taken as level with them, which narrows the chemical potentials' range or fixes them.", "Where La has a partly filled d or f shell, its levels are less sure, since r²SCAN misplaces such a shell. At a charge of −1 the extra electrons spread widely from each of the search's usual starting structures that settled in PBEsol, whose conduction band lies too low. So four distorted starting structures were relaxed again at a k-point where that band lies 0.05 eV higher. None gave a settled structure with those electrons localised in the gap. A DX centre isn't ruled out.", "With the Fermi level at the valence-band top, the formation energy is 2.87 eV at a charge of −1. By these runs that charge is never stable, and in a larger cell the defect may not keep it.", "With the Fermi level less than 0.23 eV above the valence-band top its energy is below zero, so it would form until it had pushed the Fermi level back.", "The remaining notes are on the crystal's structure and ground state.", "At its size, the gap in r²SCAN+rVV10 is typically 20 to 40% too narrow, by our tests, and can be under half the real one."], "on_the_method": {"known_error": "Twenty donors' levels were 0.15 eV from measured ones on average, but the seven deeper than 0.1 eV were 0.4 off and the worst 1.4; formation energies were 0.5 eV off for Schottky and Frenkel pairs, nearly all in halides, and a like calculation of neutral oxygen vacancies was 0.8 eV off."}}, "run_times": {"this_property": ["Our DFT code, r²SCAN single point, 2 runs (9 atoms): 9 s (48 k-points) and 17 s (200 k-points) on 4 vCPUs (AMD EPYC).", "Our DFT code, r²SCAN single point with band energies (9 atoms, 108 k-points, bands at 179 k-points): 9 s on 16 vCPUs (AMD EPYC).", "Our DFT code, r²SCAN single point with band energies, 2 runs (9 atoms, 108 k-points): 12 s (bands at 37 k-points) and 20 s (bands at 32 k-points) on 4 vCPUs (AMD EPYC).", "Our DFT code, HSE06 single point with band energies (9 atoms, 80 k-points, bands at 3 k-points): 2.0 min on 16 vCPUs (AMD EPYC).", "Our DFT code, r²SCAN single point with band energies (9 atoms, 96 k-points, bands at 4 k-points): 12 s on 4 vCPUs (AMD EPYC).", "Our DFT code, r²SCAN DFPT Γ-point phonons, permittivity and Born charges with their ground state (9 atoms, 200 k-points, 945-point k-mesh for the density and further k-points of its own for the field's response): 1.7 min on 16 vCPUs (AMD EPYC).", "pydefect, finite-size charge corrections, 16 runs: 2 s each on 4 vCPUs (Intel Xeon), summing to 32 s.", "Its runs, timed or not, include those on the perfect crystal, and any on an element, but not those behind its hull of competing phases."]}}